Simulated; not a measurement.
{"formula": "Ba3Ta5O15", "space_group": "P4/mbm", "property": "a calculation that gave no result", "of": {"calculation": "HSE06 with spin–orbit coupling"}, "method": {"name": "HSE06 with spin–orbit coupling, for the crystal as relaxed in r²SCAN", "program": "dft"}, "caution": "The crystal's structure or ground state is in some doubt; see the notes after the results.", "structure": {"cell": {"a": 12.637, "c": 3.982}, "sites": [["Ba", "2a", 0, 0, 0], ["Ba", "4g", 0.1693, 0.6693, 0], ["Ta", "2c", 0, 0.5, 0.5], ["Ta", "8j", 0.0766, 0.2131, 0.5], ["O", "2d", 0, 0.5, 0], ["O", "4h", 0.2813, 0.7813, 0.5], ["O", "8i", 0.0779, 0.2084, 0], ["O", "8j", 0.0067, 0.6563, 0.5], ["O", "8j", 0.0683, 0.8595, 0.5]], "relaxed_in": "r²SCAN", "starting_structure": "a calculated one from the Materials Project"}, "ground_state": {"method": "r²SCAN", "program": "dft", "energy_above_hull_meV_per_atom": 0, "magnetic_order": "none"}, "notes_on_the_results": {"notes": ["The run with spin–orbit coupling didn't finish.", "The remaining notes are on the crystal's structure and ground state.", "The ground state's Fermi level lies about 0.5 eV above a gap of about 3.0 eV, with 2 electrons between them for every 46 atoms. A functional without exact exchange, or a high symmetry, can spread out a carrier that the real crystal traps."]}, "run_times": {"this_calculation": ["r²SCAN+SOC single point with band energies (46 atoms, 40 k-points, with a search for the band edges over many further k-points): 72 s on 16 vCPUs (AMD EPYC).", "HSE06+SOC single point, unfinished (46 atoms, 32 k-points): 10 h on 32 vCPUs (AMD EPYC).", "Together these used 320 vCPU-hours."]}}